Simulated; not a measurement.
{"formula": "Ca2InNbO6", "space_group": "P2_1/c", "property": "lattice thermal conductivity", "of": {"temperature_K": 600}, "method": {"name": "the phonons' Boltzmann equation with three-phonon, four-phonon and isotope scattering, and wave-like tunnelling between branches, on forces from r²SCAN", "program": "The DFT code, phono3py 4.13 and FourPhonon 1.3, with our own scripts for the force constants", "known_error": "In our test of r²SCAN near 300 K on 7 crystals with such strongly damped phonons, it was typically a factor of 1.4 from the measured value, and mostly too low."}, "notes": ["The crystal is taken as perfectly ordered, and any mixing of its elements on one kind of site, as in a solid solution, would usually lower the conductivity, and greatly if their masses differ widely.", "The conductivity is a mean over directions, for the perfect lattice as it is at 0 K, whether or not that survives to this temperature.", "The force constants were fitted to the forces in 70 randomly displaced supercells, with Born charges found by perturbation theory with r²SCAN.", "The strongest bonds set the cubic forces' share, which says little of a loosely held atom.", "The carriers' medians are weighted by the heat that each mode carries, and that of the free path needn't be the product of the other two. These medians follow whichever modes still carry the heat, so more scattering can raise them.", "Branches are counted from the lowest at each wavevector.", "The phonons' mesh has 315 wavevectors, and a listed mode's share of the heat is that of all its equivalent wavevectors together. The modes nearest Γ also stand for the longer waves that the mesh misses, so their shares, and those of the lowest frequencies, depend on the mesh. The four-phonon rates are sampled at random, so the lifetime and share of a mode that is scattered mostly that way can be far off.", "Tunnelling between branches is in the conductivity, and is left out of the shares of the heat and of the medians.", "An element's sites are numbered in the order in which the structure lists them.", "Wavevectors q are in the reciprocal axes of the conventional cell.", "The remaining notes are on the crystal's structure and ground state.", "In a wide-gap oxide of Ti, V, Nb, Ta, Mo or W, the gap in r²SCAN is typically 0 to 15% below the measured edge of absorption, by our tests."], "caution": "Some of these results are doubtful; see the notes after them.", "structure": {"cell": {"a": 5.512, "b": 5.722, "c": 9.634, "beta": 124.74}, "sites": [["Ca", "4e", 0.2327, 0.0552, 0.7473], ["In", "2a", 0, 0, 0], ["Nb", "2d", 0.5, 0, 0.5], ["O", "4e", 0.1564, 0.1897, 0.4486], ["O", "4e", 0.2547, 0.7123, 0.4403], ["O", "4e", 0.3669, 0.0407, 0.2609]], "relaxed_in": "r²SCAN", "starting_structure": "a calculated one from the Open Quantum Materials Database"}, "values": {"conductivity_W_per_m_K": 2.6, "conductivity_by_axis_W_per_m_K": {"a": 2.6, "b": 2.5, "c": 2.7}, "isotopically_pure_conductivity_W_per_m_K": 2.6, "conductivity_in_100_nm_grains_W_per_m_K": 2.3, "conductivity_by_axis_within_one_100_nm_grain_W_per_m_K": {"a": 2.3, "b": 2.2, "c": 2.3}, "frequency_below_which_heat_is_carried_in_100_nm_grains_cm-1": {"50%": 79, "90%": 278}, "percent_of_heat_by_the_lowest_three_branches_in_100_nm_grains": 68, "lattice_thermal_diffusivity_mm2_per_s": 0.83, "isochoric_heat_capacity_MJ_per_m3_K": 3.11, "heat_carriers": {"median_free_path_nm": 16, "median_speed_km_per_s": 3.5, "median_lifetime_ps": 3.2, "percent_of_heat_capacity_that_carries_half_the_heat": 0.37}, "frequency_below_which_heat_is_carried_cm-1": {"50%": 65, "90%": 236}, "percent_of_heat_by_frequency_cm-1": {"0 to 50": 26, "50 to 100": 48, "100 to 150": 9, "150 to 200": 5, "200 to 250": 3, "250 to 300": 2, "300 to 350": 1, "350 to 400": 2, "over 400": 4}, "percent_of_heat_by_branch": {"1": 26, "2": 23, "3": 25, "4": 3, "5": 2, "6": 1, "7 to 60": 21}, "modes_that_carry_the_most_heat": [{"branch": 3, "at": "q = (0, 1/7, 0)", "equivalent_wavevectors": 2, "frequency_cm-1": 63, "speed_km_per_s": 7.2, "lifetime_ps": 6.5, "percent_of_heat": 4.2}, {"branch": 3, "at": "q = (1/9, 0, −1/5)", "equivalent_wavevectors": 2, "frequency_cm-1": 54, "speed_km_per_s": 6.7, "lifetime_ps": 8.1, "percent_of_heat": 3.8}, {"branch": 3, "at": "q = (0, 0, 1/5)", "equivalent_wavevectors": 2, "frequency_cm-1": 61, "speed_km_per_s": 7.0, "lifetime_ps": 6.3, "percent_of_heat": 3.4}, {"branch": 3, "at": "q = (1/9, 0, 0)", "equivalent_wavevectors": 2, "frequency_cm-1": 58, "speed_km_per_s": 6.8, "lifetime_ps": 6.5, "percent_of_heat": 3.3}, {"branch": 1, "at": "q = (0, 0, 1/5)", "equivalent_wavevectors": 2, "frequency_cm-1": 32, "speed_km_per_s": 3.8, "lifetime_ps": 18, "percent_of_heat": 2.8}, {"branch": 3, "at": "q = (0, 1/7, 1/5)", "equivalent_wavevectors": 4, "frequency_cm-1": 86, "speed_km_per_s": 6.6, "lifetime_ps": 3.2, "percent_of_heat": 2.7}, {"branch": 3, "at": "q = (1/9, 1/7, 0)", "equivalent_wavevectors": 4, "frequency_cm-1": 83, "speed_km_per_s": 6.5, "lifetime_ps": 3.0, "percent_of_heat": 2.4}, {"branch": 3, "at": "q = (1/9, 1/7, −1/5)", "equivalent_wavevectors": 4, "frequency_cm-1": 82, "speed_km_per_s": 6.8, "lifetime_ps": 2.7, "percent_of_heat": 2.4}], "heat_capacity_weighted_anharmonic_linewidth_percent_of_frequency": 6.2, "cubic_forces_at_classical_thermal_displacements_percent_of_harmonic": 22, "four_phonon_percent_of_heat_carrying_phonons_scattering": 17, "tunnelling_percent_of_conductivity": 33}, "ground_state": {"method": "r²SCAN", "program": "dft", "energy_above_hull_meV_per_atom": 0, "magnetic_order": "none"}, "notes_on_the_results": {"notes": ["The conductivity would be 17% higher without four-phonon scattering, and unchanged in the relaxation-time approximation.", "Our own correction for the longest sound waves, which phono3py's mesh samples poorly, gives 13% of the conductivity.", "The grains' walls are taken to scatter every phonon. The conductivity in grains includes 0.86 W/(m K) of tunnelling, which was calculated again with the walls' scattering added to the modes' widths. The values by axis within one grain include tunnelling.", "Tunnelling isn't calculated again for the mean values without four-phonon scattering and with one isotope of each element, but is held at 0.86 W/(m K).", "By the fitted force constants, the lowest optical mode at Γ is 97 cm⁻¹, with 29% of its kinetic energy on Nb, 29% on In, 29% on O (16% on O1 and 11% on O2) and 13% on Ca; and the lowest mode of the waves that double the cell, at q = (0, 0, 1/2), is 72 cm⁻¹, moving the atoms mostly along a, with 34% of its kinetic energy on In, 24% on Nb, 23% on O and 18% on Ca. A mode can be low because its atoms are heavy, so these shares needn't show which atom is held most loosely.", "At 600 K its phonons are strongly damped. Heat then also shifts their frequencies, which is left out, and can change the value by a third or more.", "A separate calculation of its harmonic spectrum, by frozen waves, found no imaginary mode at its own wavevectors."]}, "run_times": {"this_property": ["Drawing of randomly displaced supercells: 2 s on 4 vCPUs (Intel Xeon).", "r²SCAN single point, 74 runs: from 7 s (60 atoms, 2×2×2 k-mesh) to 44 s (80 atoms, 2×2×2 k-mesh) on 16 vCPUs (AMD EPYC), summing to 15 min.", "r²SCAN DFPT permittivity and Born charges with their ground state (20 atoms, 36 k-points, further k-points of its own for the field's response): 17 s on 16 vCPUs (AMD EPYC).", "phono3py and FourPhonon, phonon Boltzmann transport with three-phonon scattering and randomly sampled four-phonon processes, after a fit of force constants to given forces (20 atoms, 315 three-phonon q-points): 5.7 min on 16 vCPUs (Intel Xeon).", "Together these used 5.6 vCPU-hours."]}}